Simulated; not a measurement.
{"material": "monolayer α-In₂Se₃ (tetrahedral In down) on W(100)", "family": "contacts to monolayer semiconductors", "design": {"channel": "tetra-down-In2Se3", "contact": "W", "face": "(100)"}, "method": "r²SCAN+rVV10 with PAW at 420 eV and 0.1 eV of Gaussian smearing relaxes one sheet on a slab at least 6.5 Å thick, from a structure that the learned potential PET-MAD has chosen and relaxed. A metal's values are the mean of two thicknesses. The free sheet's band edges are HSE06's, with spin–orbit shifts from r²SCAN in VASP.", "check_against_measurements": {"summary": "Against published spectra of 18 monolayers on clean conductors (such as those of Bruix et al.), hole barriers were 0.20 eV off (root mean square, and 0.64 at worst), and the change from one channel to another 0.13 eV off, while three monolayer transistors' electron barriers (Xing et al. and Liu et al.) were 0.16 to 0.63 eV under the calculated ones. The change from one contact to another is much less sure: in those spectra it was 0.23 eV off, no better than predicting no change (0.20), and in devices, mostly of thicker flakes that were calculated as one sheet, it was 0.34 eV off against 0.42, a gain that rests on one laboratory's series, with only 5 of 14 large calculated changes measured at half their size or more. One more measured contact gave no result, as its relaxation didn't settle. A later comparison, with one spectrum each of MoSSe, WSSe, PtTe₂, phosphorene, arsenene and PbI₂ (such as that of Sakano et al.), was worse: their hole barriers were 0.38 eV off (0.73 for phosphorene), and a change of channel 0.41 eV, against 0.73 for predicting none. Beyond those, only the dichalcogenides of Mo and W, PtSe₂, InSe and GaSe were compared. The other properties, the metallic compounds and most of the other contacts weren't.", "properties": {"electron barrier": {"bar": "missed, with an error of 0.23 eV in a change of contact in spectra, against 0.20 for predicting no change, though it met the bar in devices and, over all the spectra, for a change of channel", "least_change_taken_as_resolved": "0.45 eV"}, "hole barrier": {"bar": "missed, with an error of 0.23 eV in a change of contact in spectra, against 0.20 for predicting no change, though it met the bar in devices and, over all the spectra, for a change of channel", "least_change_taken_as_resolved": "0.45 eV"}}, "failed": {"a barrier's change between two contacts, against spectra": "an error in a change of 0.23 eV, against a bar of 0.40 and 0.20 for predicting no change, though it beat that against devices"}}, "no_result": "The atoms were still rearranging after 24 steps of relaxation.", "run_times": ["starting structure from the learned potential PET-MAD, 2 runs (162 to 179 atoms): 149 to 183 s each on 16 vCPUs (AMD EPYC).", "r²SCAN+rVV10 relaxation in our DFT code, 6 runs (162 to 179 atoms): 3,297 to 5,792 s each on 60 vCPUs (AMD EPYC).", "r²SCAN+rVV10 single point in our DFT code (162 atoms): 307 s on 60 vCPUs (AMD EPYC).", "r²SCAN+rVV10 single points on the whole and its two parts in our DFT code (162 atoms): 904 s on 60 vCPUs (AMD EPYC)."]}